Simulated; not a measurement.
{"formula": "Sr2NiTeO6", "space_group": "C2/m", "property": "orbital make-up of the electronic states", "method": {"name": "r²SCAN+U (U = 2.4 eV on Ni), with Löwdin's projections of the states", "program": "our DFT code", "known_error": "In our tests on eleven compounds of Cr to Ni, VASP's U, which acts on other orbitals than our DFT code's, gave the d states 1 to 9 points more of the valence edge, in one made the lowest empty state another band's, and moved the d states' centre up by up to 0.4 eV and the anion's p down by up to 0.6 in the five where those were compared, while another choice of orbitals often changes a share by 10 to 60% of itself."}, "notes": ["Our DFT code projects the states on free atoms' orbitals, made orthogonal by Löwdin's method, and our own script averages over energy, so counts and shares are approximate.", "A shell's centre is the mean energy of the middle 80% of its filled states, over all its element's atoms, and its marks are the means around their 10% and 90% points. Its count includes its share of the bonds, so a formally empty shell has one too.", "What a shell has below the lowest energy that is counted, as in the 2s bands of N, O and F, is left out, so its count can be short.", "Energies are from the valence-band top, and states are counted down to −12 eV, or −17 for Te 5s. A shell may have gaps between its marks, so its centre is a mean and needn't be a level. Weight in a distant band can pull a mark far out, and the centre too.", "The U lowers the filled states of the shell that it acts on and raises the empty ones, so these figures depend on its size.", "The shares of the highest filled and the lowest empty state are means over any states that are degenerate with them. Those within 0.3 eV can differ, since a flatter band nearby can outweigh that state.", "The empty d shell of Sr is projected on for the shares, and not for the counts.", "The d shell of Sr is wide enough to take in part of the neighbours' states, so its weight in the filled states can be too high.", "These states are calculated without spin–orbit coupling, which would split Te 5p.", "The remaining notes are on the crystal's structure and ground state.", "In our tests on oxides of divalent Mn or Ni, the gap in r²SCAN with a U was mostly too narrow, by up to 1.8 eV.", "r²SCAN+U can choose the wrong magnetic order, or give one to a crystal that really has none."], "caution": "Some of these results are doubtful; see the notes after them.", "values": {"filled_shells": {"Ni 3d": {"electrons_per_atom": 8.2, "centre_eV": -2.56, "lower_mark_eV": -4.8, "upper_mark_eV": -0.6}, "Te 5s": {"electrons_per_atom": 0.7, "centre_eV": -9.28, "lower_mark_eV": -10.0, "upper_mark_eV": -7.7}, "Te 5p": {"electrons_per_atom": 1.2, "centre_eV": -5.35, "lower_mark_eV": -6.2, "upper_mark_eV": -2.8}, "O 2p": {"electrons_per_atom": 5.2, "centre_eV": -2.1, "lower_mark_eV": -5.4, "upper_mark_eV": -0.4}}, "shares_within_0.3_eV_of_the_valence_band_top_percent": {"O 2p": 83, "Ni 3d": 13, "Sr 4d": 2, "the rest": 2}, "shares_within_0.3_eV_of_the_conduction_band_bottom_percent": {"O 2p": 29, "Te 5s": 27, "Ni 3d": 3, "Sr 4d": 1, "the rest": 41}, "shares_of_the_highest_filled_state_percent": {"O 2p": 74, "Ni 3d": 22, "Sr 4d": 1, "the rest": 3}, "shares_of_the_lowest_empty_state_percent": {"O 2p": 27, "Te 5s": 27, "the rest": 46}}, "structure": {"cell": {"a": 9.681, "b": 5.584, "c": 5.648, "beta": 125.54}, "sites": [["Sr", "4i", 0.2503, 0, 0.7475], ["Ni", "2a", 0, 0, 0], ["Te", "2d", 0, 0.5, 0.5], ["O", "4i", 0.2596, 0, 0.2026], ["O", "8j", 0.0303, 0.258, 0.2915]], "relaxed_in": "r²SCAN+U (U = 2.4 eV on Ni)", "starting_structure": "a calculated one from the Materials Project"}, "ground_state": {"method": "r²SCAN+U", "program": "our DFT code", "energy_above_hull_meV_per_atom": 0, "magnetic_order": "antiferromagnetic"}, "notes_on_the_results": {"notes": ["The rest of the states lies in shells that aren't named, such as most elements' outer s, or in no orbital, as between the atoms. At the conduction-band bottom it is so large that the named shells are a poor description. Most metals' empty p shells aren't projected on, so their neighbours' counts and shares take in part of that weight."]}, "run_times": {"this_property": ["Our DFT code, r²SCAN+U single point with density of states, 2 runs (20 atoms, 100 k-points, 700-point k-mesh for the density of states, spin-polarised): 88 s to 2.4 min each on 16 vCPUs (AMD EPYC).", "Of these, the runs added for the analysis of the shells used 23 vCPU-minutes.", "Of these, the runs added for the analysis of the band edges used 38 vCPU-minutes."]}}